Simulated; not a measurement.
{"formula": "NbRh", "space_group": "Pmma", "property": "optical response and colour of a metal", "method": {"name": "r²SCAN", "program": "dft", "known_error": "In our tests on 21 metals, its reflectance near 633 nm missed the measured one by 4 percentage points in the median, but by 19 to 28 in copper, TiN and AuAl₂, and in an earlier test by 38 in VN."}, "notes": ["The spectrum is that of independent particles, without local fields or spin–orbit coupling. The free electrons' damping isn't calculated, but taken as 0.1 eV. The transitions between bands are smeared by 0.1 eV, and their lifetimes, which would smooth peaks and dips, are left out.", "A reflectance is a flat surface's at normal incidence, and the colour is that of its mirror reflection in daylight. They and ε are means over polarisations. The film is free-standing and has that mean ε, and the sunlight is AM1.5G. The sphere is far smaller than the wavelength, and a value for a range is a mean over photon energy. The dip is the lowest clear local minimum from 390 to 750 nm, and its place is only rough.", "The lowest plasmon is taken as the first energy at which ε₁ rises through zero with an ε₂ under 2, or under 5 if that zero is sharp. The strongest peak of energy loss can lie far higher. Over 8 eV ε₁ often grazes zero, so the plasmon can be many eV wide, and another zero could have counted. Its energy hasn't been tested against measurement.", "The remaining notes are on the crystal's structure and ground state.", "A real form can lie above another if it is made at high pressure or temperature. DFT can also misrank two forms, as r²SCAN puts rutile above anatase, and hcp Co above bcc."], "caution": "The crystal's structure or ground state is in some doubt; see the notes after the results.", "values": {"unscreened_plasma_energy_of_free_electrons_eV": 6.24, "least_unscreened_plasma_energy_over_polarisations_eV": 5.43, "polarisation_of_plasmon_and_onset": "along b", "lowest_plasmon_eV": 10.55, "interband_onset_eV": null, "reflectance_percent": {"450 nm": 54, "550 nm": 58, "633 nm": 59, "650 nm": 59}, "permittivity_at_633_nm": {"ε1": -0.51, "ε2": 27}, "dip_in_reflectance": {"wavelength_nm": 460, "reflectance_percent": 54}, "interband_ε2": {"0.5 eV": 59, "0.75 eV": 42, "1 eV": 47, "1.25 eV": 42, "1.5 eV": 30, "2 eV": 26, "3 eV": 22, "5 eV": 13}, "plasmonic_quality_−ε1/ε2_at_633_nm": 0.02, "colour_CIELAB": {"L*": 81, "a*": 0, "b*": 3, "C*": 3}, "sunlight_absorbed_by_an_opaque_piece_percent": 36, "daylight_through_a_10_nm_film_percent": 17, "width_of_hyperbolic_range_eV": 0.0, "absorption_of_a_small_sphere_in_water_um2_per_um3": {"400 to 700 nm": 10, "700 to 1350 nm": 4.0}, "mean_interband_ε2_from_800_to_2500_nm": 43}, "structure": {"cell": {"a": 4.563, "b": 2.816, "c": 4.894}, "sites": [["Nb", "2e", 0.25, 0, 0.1992], ["Rh", "2f", 0.25, 0.5, 0.6884]], "relaxed_in": "r²SCAN", "starting_structure": "a measured one from the Crystallography Open Database"}, "ground_state": {"method": "r²SCAN", "program": "dft", "energy_above_hull_meV_per_atom": 25, "magnetic_order": "none", "kind_of_order_is_decided_in_this_method": false}, "notes_on_the_results": {"notes": ["The free electrons' plasma energy is 6.24 eV (5.4 along a, 6.8 along b and 6.4 along c). The plasmon is given for light polarised along b, where the crystal conducts best. With the transitions between bands, the lowest plasmon lies at 10.55 eV, where that polarisation's ε₁ rises through zero and ε₂, with the free electrons' part, is 1.3.", "For light polarised along b, the ε₂ of the transitions between bands is already over 1 at 0.3 eV, the lowest energy that is looked at, so no onset is given. A clear window, in which it stays under 1 just above the plasmon, is looked for only where the plasmon lies under 5 eV.", "At 633 nm, by axis, ε is 1.9 + 28i along a, −8.7 + 27i along b and 5.2 + 25i along c. Depending on the polarisation, it reflects 58% along a, 65% along b and 54% along c, a contrast of 11 points.", "The absorption of a small sphere of it in water has no strong, clear peak between 0.5 and 5 eV, but rises to 39 μm² per μm³ by 5 eV. The sphere's plasmon needs ε₁ near −3.5 and a small ε₂.", "From 1.58 eV to 3.70 eV, ε₁ is negative for one polarisation and positive for another, and that is the widest of several such stretches. But to count as hyperbolic it has to be larger in size than ε₂ in both, and no such range is 0.05 eV wide. Within that stretch it comes nearest at 3.24 eV, where ε is −1.2 + 22i along a, −6.1 + 20i along b and 7.5 + 22i along c.", "The remaining notes are on the crystal's structure and ground state.", "Another structure of this formula, a measured one (COD 2310202) in space group P4/mmm, lies 25 meV per atom below the crystal."]}, "run_times": {"this_property": ["r²SCAN single point with independent-particle optics (4 atoms, 924 k-points, 40 empty bands): 15 min on 4 vCPUs (AMD EPYC)."]}}